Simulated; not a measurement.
{"formula": "MnFe", "space_group": "P4/nmm", "property": "plasma frequency and Fermi velocity", "method": {"name": "r²SCAN", "program": "The DFT code and BoltzTraP2 26.3.1", "known_error": "In our tests on 28 metals, its plasma frequencies missed the measured ones by 13% in the median and were mostly too high, most of all in the magnets Fe and FeSn, at 1.7 and 2.6 times the measured."}, "notes": ["BoltzTraP2 interpolated the bands from 1197 irreducible k-points. The sums over the Fermi surface are at 300 K, without spin–orbit coupling. The plasma frequency is Drude's, unscreened. All electrons are taken to have one mean free path λ, which isn't calculated. Correlations that make electrons heavier are left out.", "These are the figures of the magnetic order that is given, and can change much with that order.", "The remaining notes are on the crystal's structure and ground state.", "r²SCAN puts the magnetic metals Cr, Fe and Co too low in energy beside many of their compounds, so one that has been made can seem unstable, most of all where that element is among its competing phases.", "r²SCAN can give a metal moments that are too large, or that the real one lacks, and can choose the wrong order.", "r²SCAN's large moments on Mn made several metals' volumes over 5% too large in our tests."], "values": {"plasma_frequency_eV": 2.7, "rms_fermi_velocity_1e5_m_per_s": 2.53, "resistivity_times_mean_free_path_1e-16_ohm_m2": 18.6, "lowest_plasma_frequency_eV": 2.59, "highest_plasma_frequency_eV": 2.91, "resistivity_times_mean_free_path_along_best_axis_1e-16_ohm_m2": 16.7, "resistivity_times_mean_free_path_along_worst_axis_1e-16_ohm_m2": 19.8}, "structure": {"origin_choice": 2, "cell": {"a": 2.69, "c": 7.257}, "sites": [["Mn", "2c", 0.25, 0.25, 0.1312], ["Fe", "2c", 0.25, 0.25, 0.6197]], "relaxed_in": "r²SCAN", "starting_structure": "a calculated one from the Alexandria database"}, "ground_state": {"method": "r²SCAN", "program": "dft", "energy_above_hull_meV_per_atom": 82, "magnetic_order": "antiferromagnetic"}, "notes_on_the_results": {"notes": ["The plasma frequency is 2.59 eV in the ab plane and 2.91 along c, with a root mean square of 2.70. On their own k-mesh, these sums have 0.57 states per eV and atom at the Fermi level.", "The resistivity times λ is 19.8 × 10⁻¹⁶ Ω m² in the ab plane and 16.7 along c, with a harmonic mean of 18.6."]}, "run_times": {"this_property": ["r²SCAN single point with band energies, 8 runs (8 atoms, 900 k-points, spin-polarised): from 13 s (bands at 84 k-points) to 64 s (bands at 599 k-points) on 16 vCPUs (Intel Xeon), summing to 4.2 min.", "BoltzTraP2, band interpolation and Boltzmann transport, 4 runs (8 atoms, 16 bands): from 7 s (84 irreducible k-points) to 16 s (1,197 irreducible k-points) on 4 vCPUs (Intel Xeon), summing to 41 s.", "Together these used 70 vCPU-minutes."]}}